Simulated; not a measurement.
{"formula": "NaAcOsO6", "space_group": "P312", "property": "spin–orbit splittings at the band edges", "method": {"name": "r²SCAN with spin–orbit coupling", "program": "dft", "known_error": "In our tests on 11 semiconductors with no atom heavier than tellurium, r²SCAN's split-off energies were typically 5% under the measured ones (in Carrier and Wei, arXiv:cond-mat/0403409), while its gaps are usually too narrow, and its spin splittings have had only one test against measurement (Sakano et al., arXiv:1205.3005)."}, "notes": ["The bands, and so the gap, were made self-consistent with spin–orbit coupling, with no atom moved.", "Coordinates of k are in the reciprocal axes of the conventional cell.", "The remaining notes are on the crystal's structure and ground state.", "The gap in r²SCAN is typically 20 to 30% too narrow, by our tests."], "caution": "Some of these results are doubtful; see the notes after them.", "values": {"r²SCAN_gap_without_the_coupling_eV": 1.35, "r²SCAN_gap_with_the_coupling_eV": 1.24, "valence_top_at": "near k = (0.17, 0, 0)", "conduction_bottom_at": "near k = (0, 0, 0.01)", "valence_spin_splitting_meV": 80, "conduction_spin_splitting_meV": 3, "conduction_spin_splitting_coefficient_α_eV_Å": 0.1}, "structure": {"cell": {"a": 5.51, "c": 5.111}, "sites": [["Na", "1a", 0, 0, 0], ["Ac", "1d", "1/3", "2/3", 0.5], ["Os", "1e", "2/3", "1/3", 0], ["O", "6l", 0.393, 0.0595, 0.7918]], "relaxed_in": "r²SCAN", "starting_structure": "a calculated one from the Alexandria database"}, "ground_state": {"method": "r²SCAN", "program": "dft", "energy_above_hull_meV_per_atom": 22, "magnetic_order": "none"}, "notes_on_the_results": {"notes": ["r²SCAN's gap with the coupling, 1.24 eV, is well under HSE06's with spin–orbit coupling, 2.09, which can make the spin splittings many times too large.", "Without the coupling, the valence edge at Γ has three levels within 135 meV. With it, the second pair of levels there lies 136 meV lower than the first, and the third 207 meV lower. The closest fit to one threefold level has a split-off energy of 123 meV. That doesn't count as a value, since without the coupling another level lies 550 meV lower, and the coupling here may be strong enough to mingle the two.", "Without the coupling, the conduction edge isn't a threefold level that lies clear of the other bands, so it gets no split-off energy.", "Spins at the valence edge: the band's two branches lie 80 meV apart. The edge is a valley away from the k-points at which time reversal makes them meet, so it has no linear coefficient. Of such points the band comes nearest to the edge at Γ, 24 meV lower, near which its branches part by 2αk, with α of 0.25 eV Å across [0 0 1] and next to nothing along it.", "Spins at the conduction edge: the band's two branches lie 2.6 meV apart. The edge lies 0.013 Å⁻¹ from Γ, where time reversal makes them meet, and under 1 meV lower than the band there. Near Γ they part by 2αk, with a linear coefficient α of 0.10 eV Å along [0 0 1] and next to nothing across it. The spins keep mostly to one axis, along [0 0 1]. Their component along it makes up 91% of their squared length, with each direction of k weighted by its splitting squared. Rashba's pattern makes up 0% of the spins' squared length, with the same weights."]}, "run_times": {"this_property": ["r²SCAN+SOC single point with band energies (9 atoms, 80 k-points, with a search for the band edges over many further k-points): 57 s on 16 vCPUs (Intel Xeon)."]}}